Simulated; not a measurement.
{"formula": "C8H16FeN4Na2O4S2", "space_group": "P2_1/c", "property": "Bader charges", "method": {"name": "r²SCAN+rVV10, with Bader's analysis of the density", "program": "our DFT code", "known_error": "In our tests on over 100 crystals, our DFT code's and VASP's mean charges of an element differed by 0.01 e in the median, and by about 0.3 e at most, in perchlorates, where our DFT code's match a calculation with all the electrons."}, "notes": ["Sites are numbered by element in the order of the structure's list, and are given only where an element's atoms differ by 0.05 e or more.", "A Bader charge is not an oxidation state: in a salt it's usually smaller, and in an alloy it also counts how the atoms share the space.", "Our own script averages the atoms' charges, and gives any maximum of the density on a bond between two like atoms of a non-metal or metalloid to those atoms.", "The remaining notes are on the crystal's structure and ground state.", "The gap in r²SCAN+rVV10 is typically 20 to 30% too narrow, by our tests."], "values": {"mean_charges_e": {"Na": 0.9, "Fe": 0.94, "C": 0.3, "O": -1.32, "N": -1.5, "H": 0.22, "S": 1.3}, "charges_of_unlike_sites_e": {"C1": -0.19, "C2": 0.78, "C3": 0.8, "C4": -0.2, "O1": -1.38, "O2": -1.26, "H1": 0.09, "H2": 0.1, "H3": 0.1, "H4": 0.1, "H5": 0.1, "H6": 0.61, "H7": 0.1, "H8": 0.61}, "mean_basin_volumes_Å3": {"Na": 8.9, "Fe": 8.3, "C": 10.0, "O": 19.3, "N": 21.0, "H": 5.0, "S": 10.6}}, "structure": {"cell": {"a": 6.697, "b": 8.435, "c": 14.067, "beta": 111.62}, "sites": [["Na", "2a", 0, 0, 0], ["Na", "2b", 0.5, 0, 0], ["Fe", "2c", 0, 0, 0.5], ["C", "4e", 0.0988, 0.175, 0.7265], ["C", "4e", 0.1613, 0.1744, 0.4829], ["C", "4e", 0.2304, 0.5823, 0.113], ["C", "4e", 0.3126, 0.5782, 0.8669], ["O", "4e", 0.1663, 0.6799, 0.4346], ["O", "4e", 0.3631, 0.5289, 0.6355], ["N", "4e", 0.2495, 0.2139, 0.9687], ["N", "4e", 0.3642, 0.6377, 0.1846], ["H", "4e", 0.0298, 0.252, 0.7686], ["H", "4e", 0.1364, 0.0593, 0.7631], ["H", "4e", 0.2419, 0.2271, 0.7198], ["H", "4e", 0.2733, 0.04, 0.3348], ["H", "4e", 0.3391, 0.6614, 0.8134], ["H", "4e", 0.3762, 0.6401, 0.656], ["H", "4e", 0.4531, 0.5746, 0.9372], ["H", "4e", 0.4478, 0.0306, 0.1966], ["S", "4e", 0.0994, 0.655, 0.8988]], "relaxed_in": "r²SCAN+rVV10", "starting_structure": "a measured one from the Crystallography Open Database"}, "ground_state": {"method": "r²SCAN+rVV10", "program": "our DFT code", "energy_above_hull_meV_per_atom": 220, "magnetic_order": "none"}, "notes_on_the_results": {"notes": ["The remaining notes are on the crystal's structure and ground state.", "Its volume ends 6% smaller than in the measured structure from which it began. The calculation leaves out thermal and zero-point expansion."]}, "run_times": {"this_property": ["Our DFT code, r²SCAN+rVV10 single point with Bader charges (74 atoms, 60 k-points): 51 s on 16 vCPUs (AMD EPYC)."]}}